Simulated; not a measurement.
{"formula": "C2H6ClCuSe", "space_group": "P2_1/c", "property": "refractive index and optical absorption", "method": {"name": "r²SCAN+rVV10 by independent particles, moved to HSE06's gap, without excitons, local fields, phonons or spin–orbit coupling", "program": "dft", "known_error": "In our tests on 54 crystals with direct gaps over 1.2 eV, it missed the refractive index measured below the gap by 3% on average, while Abbe numbers were about a quarter too high, and absorption near the edge was often only half the measured."}, "notes": ["Local fields would lower the index and the absorption most for light polarised perpendicular to its layers. In our tests on four layered semiconductors, that index less the one within the layers was 0.2 to 0.6 too high, so a large birefringence may be half the real one, and a small one many times too small or of the wrong sign.", "The remaining notes are on the crystal's structure and ground state.", "r²SCAN binds monovalent Cu in halides too weakly against divalent Cu and the metal, by 0.3 to 0.5 eV for each Cu atom in our tests against measurement. So it makes the real CuCl, CuBr and CuI unstable, and halides with less Cu too stable.", "r²SCAN+rVV10 puts Cu's and Ag's filled d levels too high, so such a compound's gap is typically 0.6 to 1.1 eV too narrow, and can close."], "structure": {"cell": {"a": 7.011, "b": 6.712, "c": 10.865, "beta": 93.98}, "sites": [["Cu", "4e", -0.0041, 0.053, 0.1214], ["C", "4e", 0.2291, 0.1191, 0.3947], ["C", "4e", 0.382, 0.125, 0.7065], ["H", "4e", 0.109, 0.0967, 0.4514], ["H", "4e", 0.2769, 0.5221, 0.859], ["H", "4e", 0.3553, 0.5038, 0.1469], ["H", "4e", 0.3436, 0.1999, 0.4458], ["H", "4e", 0.4457, 0.2467, 0.6572], ["H", "4e", 0.4695, 0.0847, 0.7895], ["Se", "4e", 0.1338, 0.2096, 0.7589], ["Cl", "4e", 0.2381, 0.6314, 0.5299]], "relaxed_in": "r²SCAN+rVV10", "starting_structure": "a calculated one from the Materials Project"}, "values": {"refractive_index_at_long_wavelengths": 1.82, "electronic_permittivity": 3.33, "refractive_index_at_589_nm": 1.86, "refractive_index_at_589_nm_by_polarisation": {"at 4° from a": 1.86, "nearly perpendicular to the ab plane": 1.87, "along b": 1.87}, "birefringence_at_long_wavelengths": 0.009, "birefringence_at_589_nm": 0.011, "abbe_number": 29, "onset_of_direct_absorption_at_1_per_μm_eV": 4.21, "onset_above_band_gap_eV": 0.11, "onset_of_direct_absorption_at_10_per_μm_eV": 4.65, "direct_absorption_at_589_nm_per_μm": 0, "efficiency_of_an_ideal_solar_cell_0.5_μm_thick_by_direct_absorption_percent": 0.0}, "ground_state": {"method": "r²SCAN+rVV10", "program": "dft", "energy_above_hull_meV_per_atom": 66, "magnetic_order": "none"}, "notes_on_the_results": {"notes": ["Every transition is moved up by 1.23 eV, which makes the least direct gap 4.13 eV, as in HSE06. The band gap in HSE06 is 4.10 eV, and without phonons nothing is absorbed between the two.", "The transition across r²SCAN+rVV10's least direct gap, at Γ, is weak: its Kane energy 2|p|²/m is 0.04 eV, as a mean over polarisations. That is summed over the 2 transitions within about 0.03 eV of the lowest. The first transition at that point whose mean Kane energy is 1 eV or more lies 1.27 eV higher.", "The polarisations' onsets lie close together: their spread, from where one reaches 1 per μm to where all do, is 0.05 eV.", "Up to 11 eV, the mean ε₂, smoothed by 0.1 eV, has peaks of 1.9 at 5.9 eV, 4.6 at 9.3 eV and 4.6 at 10.1 eV.", "The onsets share the error of HSE06's gap. In our tests on crystals other than halides to which it gave 4 to 6 eV, HSE06 missed 14 measured band gaps by 0.4 eV on average, nearly always too narrow, and 28 edges of absorption by as much, either way."]}, "run_times": {"this_property": ["HSE06 single point with band energies (44 atoms, 24 k-points, bands at 6 k-points): 29 s on 32 vCPUs (AMD EPYC).", "r²SCAN+rVV10 single point with independent-particle optics (44 atoms, 36 k-points, 18-point k-mesh for the optics, 229 bands, k·p interpolation between the k-points): 39 s on 16 vCPUs (AMD EPYC).", "r²SCAN+rVV10 single point with independent-particle optics (44 atoms, 36 k-points, 1 k-point for the optics, 65 empty bands): 24 s on 16 vCPUs (AMD EPYC).", "Together these used 32 vCPU-minutes."]}}